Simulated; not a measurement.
{"property": "the equilibrium shape of a monolayer island, and the repulsion between steps, from series of vicinal faces", "crystal": "bcc Ta", "terrace": "(110)", "series": ["Steps on Ta(110), by the step's direction"], "method": "Plane-wave PAW DFT in VASP 6.6.1, in r²SCAN+rVV10, PBEsol, RPBE and LDA, with the dataset Ta_pv (made for PBE), a cutoff of 400 eV and 0.3 eV of first-order Methfessel–Paxton smearing, from which the energies are extrapolated to none. In rVV10, b is 11.95. PBEsol relaxed the atoms, keeping their symmetry, until no force passed 0.009 eV/Å, with rough real-space projectors and 12 to 45 k-points in the whole zone. Each method's energy is a single point on that structure, stretched to the method's own bulk lattice, on 64 to 231 k-points in PBEsol and as dense a mesh in the others. Each slab's energy includes a small correction for the truncation of its Ewald sum. The runs have no spin. There is no spin–orbit, zero-point or thermal term. No reconstruction was tried, though some real faces and edges have one. The slabs are about 18 Å thick.", "definitions": "A step's energy is that of a vicinal face, which is a regular staircase of steps one layer high, less that of its terraces, from flat slabs, for each length of step. Where an edge can end in several ways the lowest counts. Elastic and dipolar forces between steps add a strength over the squared width to the lone step's energy. The fit takes that form. Its ± adds in quadrature its standard error, from few points, and its change when the terraces' energy comes from the two flat slabs of the nearest thicknesses in place of a line through all. It leaves out other errors that the points share. These terraces are narrow, and electronic interactions, which can have either sign, may outweigh that term, so a strength isn't resolved if it's within about three errors of zero, or if the energies change little more with the width than in the numerical checks. The ratios and the shape use each step's widest terraces, and not the fit. The shape is Wulff's construction for a large island one layer high at 0 K, from these directions alone. At real temperatures kinks round its corners.", "known_errors": "This method missed our check against eight ratios of step energies from measured island shapes, which are at finite temperature. r²SCAN+rVV10's median error was 14% (PBEsol 12%, LDA 10%, RPBE 21%), against our mark of 5%, and 15% for guessing that all steps are alike. It was within 7% on Cu(111), Cu(100), Al(111) and Pb(111), and 22% high on Pt(111). Those figures are for Al's first slabs, which were 18 Å thick. At 24 Å, with a denser k-mesh and wider smearing, r²SCAN+rVV10's ratio for Al(111) goes from 3% low to 7% low, which puts the wrong step lowest. In PBEsol tests, steps' energies on Cu(111), Cu(100), Ru(0001), Mo(110) and Ir(111) stayed within ±1.5% in slabs 16 to 24 Å thick. Al's were up to 17% higher at 18 Å than at 24 Å with a denser k-mesh and wider smearing. From 24 to 36 Å, four of Al's then stayed within ±3%. One on Ir(110) varied by ±9% from 18 to 30 Å, one on Pb(100) by ±10% from 18 to 24 Å, and one on Pb(111) by ±13% from 18 to 36 Å. On wide terraces of Cu and Ag, a k-mesh 1.7 times as dense each way moved them by 1 to 3%. So a ratio within about 5% of one isn't resolved.", "steps": {"the step along [1-11]": {"vicinal_faces": ["(3 2 -1)", "(4 3 -1)", "(5 4 -1)", "(6 5 -1)"], "terraces'_widths_in_PBEsol_ang": [6.7, 9.4, 12.1, 14.7], "energies_meV_per_ang": {"r²SCAN+rVV10": [197.6, 192.8, 189.3, 191.3], "PBEsol": [188.4, 184.0, 180.8, 181.7], "RPBE": [163.2, 159.3, 156.5, 157.3], "LDA": [190.8, 186.7, 183.6, 183.9]}, "each_one's_largest_change_in_PBEsol_on_a_thinner_slab_or_a_coarser_k_mesh_meV_per_ang": [4.2, 7.7, 9.8, 8.5], "fitted_lone_step's_energy_meV_per_ang": {"r²SCAN+rVV10": "188.0 ± 3.3", "PBEsol": "179.0 ± 4.9", "RPBE": "154.9 ± 3.8", "LDA": "181.5 ± 5.8"}, "fitted_strength_of_repulsion_meV_ang": {"r²SCAN+rVV10": "427 ± 147", "PBEsol": "418 ± 154", "RPBE": "384 ± 133", "LDA": "413 ± 170"}, "sides_that_symmetry_makes_alike": 4, "share_of_the_island's_outline_percent": {"r²SCAN+rVV10": 39, "PBEsol": 46, "RPBE": 40, "LDA": 49}}, "the step along [001]": {"vicinal_faces": ["(310)", "(210)", "(320)", "(750)"], "terraces'_widths_in_PBEsol_ang": [4.6, 7.0, 11.6, 13.9], "energies_meV_per_ang": {"r²SCAN+rVV10": [152.4, 148.2, 139.5, 137.8], "PBEsol": [157.4, 155.5, 146.8, 145.0], "RPBE": [124.1, 123.4, 116.0, 113.8], "LDA": [168.4, 165.9, 156.3, 153.3]}, "each_one's_largest_change_in_PBEsol_on_a_thinner_slab_or_a_coarser_k_mesh_meV_per_ang": [3.5, 1.7, 3.8, 6.4], "fitted_lone_step's_energy_meV_per_ang": {"r²SCAN+rVV10": "137.6 ± 3.4", "PBEsol": "145.4 ± 4.9", "RPBE": "114.7 ± 4.1", "LDA": "154.1 ± 5.8"}, "fitted_strength_of_repulsion_meV_ang": {"r²SCAN+rVV10": "352 ± 97", "PBEsol": "293 ± 121", "RPBE": "241 ± 114", "LDA": "340 ± 139"}, "sides_that_symmetry_makes_alike": 2, "share_of_the_island's_outline_percent": {"r²SCAN+rVV10": 46, "PBEsol": 41, "RPBE": 46, "LDA": 39}}, "the step along [1-10]": {"vicinal_faces": ["(3 3 -2)", "(5 5 -2)", "(7 7 -2)", "(9 9 -2)"], "terraces'_widths_in_PBEsol_ang": [4.9, 8.2, 11.5, 14.8], "energies_meV_per_ang": {"r²SCAN+rVV10": [206.4, 205.3, 206.3, 203.9], "PBEsol": [198.5, 198.5, 197.8, 197.4], "RPBE": [171.3, 171.4, 171.0, 168.9], "LDA": [201.3, 200.4, 200.6, 201.4]}, "each_one's_largest_change_in_PBEsol_on_a_thinner_slab_or_a_coarser_k_mesh_meV_per_ang": [1.4, 4.7, 5.3, 11.4], "fitted_lone_step's_energy_meV_per_ang": {"r²SCAN+rVV10": "204.7 ± 2.6", "PBEsol": "197.6 ± 4.2", "RPBE": "170.0 ± 3.3", "LDA": "200.8 ± 5.0"}, "fitted_strength_of_repulsion_meV_ang": {"r²SCAN+rVV10": "43 ± 60", "PBEsol": "25 ± 73", "RPBE": "42 ± 71", "LDA": "10 ± 86"}, "sides_that_symmetry_makes_alike": 2, "share_of_the_island's_outline_percent": {"r²SCAN+rVV10": 15, "PBEsol": 12, "RPBE": 14, "LDA": 11}}}, "lowest_step": {"r²SCAN+rVV10": "the step along [001]", "PBEsol": "the step along [001]", "RPBE": "the step along [001]", "LDA": "the step along [001]"}, "ratios_of_energies_to_that_of_the step along [001]": {"the step along [1-11]": {"r²SCAN+rVV10": 1.39, "PBEsol": 1.25, "RPBE": 1.38, "LDA": 1.2}, "the step along [1-10]": {"r²SCAN+rVV10": 1.48, "PBEsol": 1.36, "RPBE": 1.48, "LDA": 1.31}}, "island's_greatest_width_divided_by_its_least": {"r²SCAN+rVV10": 1.51, "PBEsol": 1.38, "RPBE": 1.51, "LDA": 1.33}, "bulk_lattices_ang": {"r²SCAN+rVV10": {"a": 3.303}, "PBEsol": {"a": 3.282}, "RPBE": {"a": 3.339}, "LDA": {"a": 3.259}}, "doubts": ["Some of these results are doubtful; see the notes after them."], "notes_on_the_results": {"doubts": ["Of the (3 2 -1) face: In r²SCAN+rVV10, spin lowers the thinner slab by 8 meV for each period of step, so that method's values, which are without spin, aren't of its lowest state. The other methods weren't tried with spin.", "Of the (4 3 -1) face: In r²SCAN+rVV10, spin lowers the thinner slab by 8 meV for each period of step, so that method's values, which are without spin, aren't of its lowest state. The other methods weren't tried with spin.", "Of the (5 4 -1) face: In r²SCAN+rVV10, spin lowers the thinner slab by 21 meV for each period of step, so that method's values, which are without spin, aren't of its lowest state. The other methods weren't tried with spin.", "Of the (6 5 -1) face: In r²SCAN+rVV10, spin lowers the thinner slab by 7 meV for each period of step, so that method's values, which are without spin, aren't of its lowest state. The other methods weren't tried with spin.", "Of the (5 5 -2) face: In r²SCAN+rVV10, spin lowers the thinner slab by 3 meV for each period of step, so that method's values, which are without spin, aren't of its lowest state. The other methods weren't tried with spin."]}, "run_times": ["r²SCAN+rVV10 fit of a bulk lattice, in VASP (1 atoms): 131 s on 16 vCPUs (AMD EPYC).", "PBEsol fit of a bulk lattice, in VASP (1 atoms): 31 s on 16 vCPUs (AMD EPYC).", "RPBE fit of a bulk lattice, in VASP (1 atoms): 37 s on 16 vCPUs (AMD EPYC).", "LDA fit of a bulk lattice, in VASP (1 atoms): 33 s on 16 vCPUs (AMD EPYC).", "PBEsol relaxation of a slab, in VASP, 22 runs (3 to 28 atoms): 57 to 1,126 s each on 16 vCPUs (AMD EPYC, Intel Xeon).", "r²SCAN+rVV10 single point of a slab, in VASP, 26 runs (3 to 28 atoms): 179 to 3,660 s each on 16 vCPUs (AMD EPYC, Intel Xeon).", "PBEsol single point of a slab, in VASP, 27 runs (3 to 28 atoms): 73 to 1,865 s each on 16 vCPUs (AMD EPYC, Intel Xeon).", "RPBE single point of a slab, in VASP, 14 runs (3 to 27 atoms): 98 to 2,108 s each on 16 vCPUs (AMD EPYC, Intel Xeon).", "LDA single point of a slab, in VASP, 14 runs (3 to 27 atoms): 97 to 1,755 s each on 16 vCPUs (AMD EPYC).", "PBEsol relaxation of a slab, in VASP, 11 runs (31 to 70 atoms): 553 to 2,334 s each on 32 vCPUs (AMD EPYC, Intel Xeon).", "r²SCAN+rVV10 single point of a slab, in VASP, 14 runs (31 to 70 atoms): 262 to 6,982 s each on 32 vCPUs (AMD EPYC, Intel Xeon).", "PBEsol single point of a slab, in VASP, 18 runs (31 to 70 atoms): 715 to 5,187 s each on 32 vCPUs (AMD EPYC, Intel Xeon).", "RPBE single point of a slab, in VASP, 7 runs (35 to 70 atoms): 1,358 to 3,486 s each on 32 vCPUs (AMD EPYC, Intel Xeon).", "LDA single point of a slab, in VASP, 7 runs (35 to 70 atoms): 1,073 to 8,325 s each on 32 vCPUs (AMD EPYC, Intel Xeon)."]}